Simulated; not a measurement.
{"formula": "CdAl2S4", "space_group": "Fd-3m", "property": "orbital make-up of the electronic states", "method": {"name": "r²SCAN, with Löwdin's projections of the states", "program": "our DFT code", "known_error": "In our tests on 61 crystals, our DFT code and VASP agreed within 0.05 eV on a centre and 1 point on a share nine times in ten, but another choice of orbitals often changes a share by 10 to 60% of itself, and typically moves a centre by 0.1 eV, or by 0.3 for an early metal's d and 0.7 for a metal's p."}, "notes": ["Our DFT code projects the states on free atoms' orbitals, made orthogonal by Löwdin's method, and our own script averages over energy, so counts and shares are approximate.", "A shell's centre is the mean energy of the middle 80% of its filled states, over all its element's atoms, and its marks are the means around their 10% and 90% points. Its count includes its share of the bonds, so a formally empty shell has one too.", "In our tests against measurement (in arXiv:1505.05245 and arXiv:2007.11150), r²SCAN put the d states of Zn and Cd 1.6 to 3.2 eV too high.", "Energies are from the valence-band top, and states are counted down to −17 eV. A shell may have gaps between its marks, so its centre is a mean and needn't be a level. Weight in a distant band can pull a mark far out, and the centre too.", "The shares of the highest filled and the lowest empty state are means over any states that are degenerate with them. Those within 0.3 eV can differ, since a flatter band nearby can outweigh that state.", "The remaining notes are on the crystal's structure and ground state.", "A real form can lie above another if it is made at high pressure or temperature. DFT can also misrank two forms, as r²SCAN puts rutile above anatase, and hcp Co above bcc.", "The gap in r²SCAN is typically 20 to 30% too narrow, by our tests."], "caution": "Some of these results are doubtful; see the notes after them.", "values": {"filled_shells": {"Cd 4d": {"electrons_per_atom": 10.0, "centre_eV": -7.62, "lower_mark_eV": -7.8, "upper_mark_eV": -6.9}, "Al 3p": {"electrons_per_atom": 1.7, "centre_eV": null, "lower_mark_eV": null, "upper_mark_eV": -1.5}, "S 3p": {"electrons_per_atom": 4.8, "centre_eV": -2.29, "lower_mark_eV": -5.2, "upper_mark_eV": -0.5}}, "shares_within_0.3_eV_of_the_valence_band_top_percent": {"S 3p": 92, "Al 3p": 3, "Cd 4d": 2, "the rest": 3}, "shares_within_0.3_eV_of_the_conduction_band_bottom_percent": {"S 3p": 24, "Al 3p": 2, "the rest": 74}, "shares_of_the_highest_filled_state_percent": {"S 3p": 91, "Al 3p": 4, "Cd 4d": 3, "the rest": 2}, "shares_of_the_lowest_empty_state_percent": {"S 3p": 26, "the rest": 74}}, "structure": {"origin_choice": 2, "cell": {"a": 10.3}, "sites": [["Cd", "8a", 0.125, 0.125, 0.125], ["Al", "16d", 0.5, 0.5, 0.5], ["S", "32e", 0.2643, 0.2643, 0.2643]], "relaxed_in": "r²SCAN", "starting_structure": "a calculated one from the Materials Project"}, "ground_state": {"method": "r²SCAN", "program": "our DFT code", "energy_above_hull_meV_per_atom": 23, "magnetic_order": "none"}, "notes_on_the_results": {"notes": ["Part of Al 3p lies far down, among the s bands, which pull its lower mark down to −13.0 eV, and can pull its centre too, which comes out at −6.46 eV, so neither is given as a value.", "The rest of the states lies in shells that aren't named, such as most elements' outer s, or in no orbital, as between the atoms. At the conduction-band bottom it is so large that the named shells are a poor description. Most metals' empty p shells aren't projected on, so their neighbours' counts and shares take in part of that weight.", "The remaining notes are on the crystal's structure and ground state.", "The crystal lies 23 meV per atom above another structure of this formula, a measured one (COD 1537364) in space group I-4."]}, "run_times": {"this_property": ["Our DFT code, r²SCAN single point with density of states (14 atoms, 5×5×5 k-mesh, 10×10×10 k-mesh for the density of states): 8 s on 16 vCPUs (AMD EPYC)."]}}